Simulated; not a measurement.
{"formula": "Zr12AgAl3", "space_group": "P4/mmm", "property": "orbital make-up of the electronic states", "method": {"name": "r²SCAN, with Löwdin's projections of the states", "program": "our DFT code", "known_error": "In our tests on 61 crystals, our DFT code and VASP agreed within 0.05 eV on a centre and 1 point on a share nine times in ten, but another choice of orbitals often changes a share by 10 to 60% of itself, and typically moves a centre by 0.1 eV, or by 0.3 for an early metal's d and 0.7 for a metal's p."}, "notes": ["Our DFT code projects the states on free atoms' orbitals, made orthogonal by Löwdin's method, and our own script averages over energy, so counts and shares are approximate.", "A shell's centre is the mean energy of the middle 80% of its filled states, over all its element's atoms, and its marks are the means around their 10% and 90% points. Its count includes its share of the bonds, so a formally empty shell has one too.", "Energies are from the Fermi level, and states are counted down to −12 eV, or −17 for Zr 4d and Al 3p. A shell may have gaps between its marks, so its centre is a mean and needn't be a level. Weight in a distant band can pull a mark far out, and the centre too.", "Densities of states are of both spins, and are converged to about 5%, except beside narrow peaks and in dips. Those at the Fermi level are averaged over about 0.1 eV, so beside a steep edge they take in its tail.", "The rest of the states lies in shells that aren't named, such as most elements' outer s, or in no orbital, as between the atoms. Most metals' empty p shells aren't projected on, so their neighbours' counts and shares take in part of that weight."], "structure": {"cell": {"a": 4.38, "c": 17.544}, "sites": [["Zr", "1a", 0, 0, 0], ["Zr", "1b", 0, 0, 0.5], ["Zr", "2g", 0, 0, 0.2507], ["Zr", "4i", 0, 0.5, 0.1277], ["Zr", "4i", 0, 0.5, 0.3758], ["Ag", "1c", 0.5, 0.5, 0], ["Al", "1d", 0.5, 0.5, 0.5], ["Al", "2h", 0.5, 0.5, 0.2495]], "relaxed_in": "r²SCAN", "starting_structure": "a calculated one from the Alexandria database"}, "values": {"filled_shells": {"Zr 4d": {"electrons_per_atom": 3.1, "centre_eV": -1.46, "lower_mark_eV": -3.5, "upper_mark_eV": -0.3}, "Ag 4d": {"electrons_per_atom": 9.7, "centre_eV": -4.96, "lower_mark_eV": -5.1, "upper_mark_eV": -4.4}, "Al 3p": {"electrons_per_atom": 2.4, "centre_eV": -2.22, "lower_mark_eV": -3.7, "upper_mark_eV": -0.8}}, "states_at_the_fermi_level_per_eV_per_atom": 0.91, "mean_states_per_eV_per_atom_in_ranges_from_the_fermi_level": {"−1.5 to 0 eV": 1.02, "−0.3 to 0 eV": 0.88, "0 to 0.3 eV": 0.75, "0 to 1.5 eV": 0.92}, "shares_at_the_fermi_level_percent": {"Zr 4d": 83, "Al 3p": 4, "Ag 4d": 1, "the rest": 12}, "states_at_the_fermi_level_per_eV_per_atom_of_its_element": {"Zr 4d": 1.0, "Ag 4d": 0.099, "Al 3p": 0.21}}, "ground_state": {"method": "r²SCAN", "program": "our DFT code", "energy_above_hull_meV_per_atom": 26, "magnetic_order": "none"}, "notes_on_the_results": {"notes": ["Within 1.5 eV of the Fermi level the density of states, per eV and atom and averaged over about 0.1 eV, is highest (1.60) at +0.70 eV. It stays above half of that from +0.38 to +1.08 eV. Within 1.5 eV of the Fermi level it is lowest (0.33) at the upper end of that range."]}, "run_times": {"this_property": ["Our DFT code, r²SCAN single point with density of states (16 atoms, 192 k-points, 900-point k-mesh for the density of states): 30 s on 16 vCPUs (AMD EPYC)."]}}